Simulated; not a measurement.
{"formula": "Ac2PH2Br", "space_group": "P-3m1", "property": "band gap", "method": {"name": "HSE06, without phonons or spin–orbit coupling, but for the values that name the coupling", "program": "dft", "known_error": "In our tests on 150 semiconductors to which it gave 1 to 4 eV, HSE06 missed the measured gap by 0.3 eV on average, and was up to about 1 eV too narrow in ionic ones."}, "notes": ["The change that spin–orbit coupling makes to the gap is from HSE06 made self-consistent with it."], "values": {"band_gap_eV": 2.28, "gap_type": "direct", "valence_top_at": "Γ", "conduction_bottom_at": "Γ", "least_direct_gap_eV": 2.28, "band_gap_with_spin_orbit_eV": 2.27, "least_direct_gap_with_spin_orbit_eV": 2.27}, "structure": {"cell": {"a": 4.297, "c": 8.459}, "sites": [["Ac", "2d", "1/3", "2/3", 0.2192], ["P", "1a", 0, 0, 0], ["H", "2d", "1/3", "2/3", 0.7427], ["Br", "1b", 0, 0, 0.5]], "relaxed_in": "r²SCAN", "starting_structure": "a calculated one from the Alexandria database"}, "ground_state": {"method": "r²SCAN", "program": "dft", "energy_above_hull_meV_per_atom": 0, "band_gap_eV": 1.96, "band_gap_with_spin_orbit_eV": 1.95, "magnetic_order": "none"}, "run_times": {"this_property": ["HSE06 single point with band energies (6 atoms, 81 k-points, bands at 5 k-points): 23 s on 16 vCPUs (Intel Xeon).", "HSE06 single point (6 atoms, 36 k-points): 9 s on 16 vCPUs (Intel Xeon).", "HSE06+SOC single point (6 atoms, 36 k-points): 2.4 min on 16 vCPUs (Intel Xeon).", "Together these used 47 vCPU-minutes."]}}